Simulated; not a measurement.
{"formula": "Ba3CrTa2O9", "space_group": "C2/m", "property": "magnetic ordering temperature, exchange couplings and magnons", "method": {"name": "r²SCAN+U (U = 1 eV on Cr) fit to collinear orders' energies, with a classical Monte Carlo", "program": "The DFT code and UppASD 6.0.2", "known_error": "On oxides and fluorides with a U it was mostly too low, and came within a quarter of the measured ordering temperature for 7 of 9 in our first test but only 1 of 11 in a second, where it gave 0.1 to 2 times the measured one, and it was far too high for a ferromagnetic iodide."}, "notes": ["These values belong to the calculated collinear order, which may well not be the real one, and another order would have others.", "The couplings are from the energies of collinear orders, with the relaxed crystal held. 17 runs were made, in cells of up to 60 atoms. The k-meshes have 12 to 24 points.", "The model leaves out anisotropy, which can hold a collinear order against a small gain.", "The Curie–Weiss temperature is much rougher than an ordering temperature, and can have the wrong sign where couplings compete.", "A coupling's neighbours are the number of such pairs that an atom of its first site has, on average.", "With the same couplings, quantum spins S would have mean-field and Curie–Weiss temperatures (S + 1)/S times as large as these classical ones.", "With a U the couplings and magnons may still be too strong. Classical spins order too low, which can hide that in the temperature.", "The values leave out spin–orbit coupling.", "The remaining notes are on the crystal's structure and ground state.", "In our tests on oxides, the gap in r²SCAN with a U missed measured ones by 0.5 eV on average, and was about as often too wide as too narrow.", "r²SCAN+U can choose the wrong magnetic order, or give one to a crystal that really has none.", "With a U, an order of the d orbitals can distort a crystal far more than it really does."], "caution": "Some of these results are doubtful; see the notes after them.", "values": {"neel_temperature_K": null, "mean_field_temperature_K": null, "curie_weiss_temperature_K": -58, "model_keeps_the_order": false, "magnon_bandwidth_meV": null, "mean_spins_with_what_they_induce_μB": {"Cr": 4.0}, "chief_couplings": [{"pair": "Cr–Cr", "distance_Å": 5.71, "neighbours": 2, "spins": "opposed", "J_meV": -3.21}, {"pair": "Cr–Cr", "distance_Å": 5.87, "neighbours": 4, "spins": "half opposed", "J_meV": -1.63}, {"pair": "Cr–Cr", "distance_Å": 9.03, "neighbours": 4, "spins": "half opposed", "J_meV": -0.25}, {"pair": "Cr–Cr", "distance_Å": 9.17, "neighbours": 2, "spins": "opposed", "J_meV": -0.53}]}, "structure": {"cell": {"a": 10.263, "b": 5.708, "c": 7.174, "beta": 93.49}, "sites": [["Ba", "2a", 0, 0, 0], ["Ba", "4i", 0.3308, 0, 0.6629], ["Cr", "2c", 0, 0, 0.5], ["Ta", "4i", 0.3385, 0, 0.1735], ["O", "2b", 0, 0.5, 0], ["O", "4e", 0.25, 0.25, 0], ["O", "4i", 0.1892, 0, 0.3179], ["O", "8j", 0.0769, 0.2537, 0.6778]], "relaxed_in": "r²SCAN+U (U = 1 eV on Cr)", "starting_structure": "a calculated one from the Open Quantum Materials Database"}, "ground_state": {"method": "r²SCAN+U", "program": "dft", "energy_above_hull_meV_per_atom": 14, "magnetic_order": "antiferromagnetic"}, "notes_on_the_results": {"notes": ["They are fitted to E = −Σ J e·e over pairs of unit vectors, so a positive J favours parallel spins. There are 7 couplings, out to 9.2 Å, which take in those of longer bonds. Of the couplings, 1 is too small to tell from none, and taken as none. The fit misses the energies by 0.03 meV per spin, where those energies span 11 meV per spin.", "All of one atom's couplings add up to: Cr +7.46 meV. In such a sum each counts as positive where it favours this order. In the model, parallel spins lie 11 meV per spin above this order, with the structure held.", "Cooled in UppASD, the model ends in a spiral or canted state, 0.54 meV per spin below this order. That gain is 12.6% of the cooled state's energy. In that state the Cr–Cr pairs at 5.87 Å that are parallel in this order have a mean cosine of −0.22, and the Cr–Cr pairs at 5.87 Å that are opposed in this order have a mean cosine of −0.32.", "In a classical Monte Carlo (UppASD) the cooled state orders at 16 K, against 33 K in mean field. Since that state isn't the collinear order that was calculated, neither of its temperatures is given as a value.", "The remaining notes are on the crystal's structure and ground state.", "The crystal's relaxation began in space group P-3m1 with 15 atoms in the primitive cell, and didn't keep that symmetry.", "The lowest calculated mixture of competing phases rests on the fitted energy of Cr, with which that metal's compounds are usually off by 0.1 eV for each of its atoms, and seldom by over 0.3. Alloys and other metal-rich compounds of Cr are left out in r²SCAN+U, and one of them might lower the mixture."]}, "run_times": {"this_property": ["r²SCAN+U single point, 17 runs (spin-polarised): from 16 s (30 atoms, 24 k-points) to 49 s (60 atoms, 12 k-points) on 16 vCPUs (AMD EPYC), summing to 9.6 min.", "UppASD, classical Heisenberg Monte Carlo temperature scan with the model's ground state (2 spins and 12 couplings per cell, supercells of some thousands of spins): 64 s on 16 vCPUs (AMD EPYC).", "Together these used 2.8 vCPU-hours."]}}